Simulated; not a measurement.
{"formula": "Ca2GaSi3", "space_group": "Fmmm", "property": "orbital make-up of the electronic states", "method": {"name": "r²SCAN, with Löwdin's projections of the states", "program": "our DFT code", "known_error": "In our tests on 61 crystals, our DFT code and VASP agreed within 0.05 eV on a centre and 1 point on a share nine times in ten, but another choice of orbitals often changes a share by 10 to 60% of itself, and typically moves a centre by 0.1 eV, or by 0.3 for an early metal's d and 0.7 for a metal's p."}, "notes": ["Our DFT code projects the states on free atoms' orbitals, made orthogonal by Löwdin's method, and our own script averages over energy, so counts and shares are approximate.", "A shell's centre is the mean energy of the middle 80% of its filled states, over all its element's atoms, and its marks are the means around their 10% and 90% points. Its count includes its share of the bonds, so a formally empty shell has one too.", "Energies are from the Fermi level, and states are counted down to −17 eV. A shell may have gaps between its marks, so its centre is a mean and needn't be a level. Weight in a distant band can pull a mark far out, and the centre too.", "Densities of states are of both spins, and are converged to about 5%, except beside narrow peaks and in dips. Those at the Fermi level are averaged over about 0.1 eV, so beside a steep edge they take in its tail.", "The rest of the states lies in shells that aren't named, such as most elements' outer s, or in no orbital, as between the atoms. Most metals' empty p shells aren't projected on, so their neighbours' counts and shares take in part of that weight.", "The empty d shell of Ca is projected on for the shares, and not for the counts.", "The d shell of Ca is wide enough to take in part of the neighbours' states, so its weight at the Fermi level can be too high."], "caution": "The crystal's structure or ground state is in some doubt; see the notes after the results.", "structure": {"cell": {"a": 8.125, "b": 8.709, "c": 14.075}, "sites": [["Ca", "8f", 0.25, 0.25, 0.25], ["Ca", "8h", 0, 0.2475, 0], ["Ga", "8i", 0, 0, 0.3335], ["Si", "8i", 0, 0, 0.165], ["Si", "16n", 0.2478, 0, 0.0824]], "relaxed_in": "r²SCAN", "starting_structure": "a guess, made by putting other elements into a known structure and scaling its cell"}, "values": {"filled_shells": {"Ga 4s": {"electrons_per_atom": 1.1, "centre_eV": -8.16, "lower_mark_eV": -11.1, "upper_mark_eV": -3.3}, "Ga 4p": {"electrons_per_atom": 2.8, "centre_eV": -3.73, "lower_mark_eV": -9.1, "upper_mark_eV": -0.8}, "Si 3p": {"electrons_per_atom": 3.3, "centre_eV": -4.02, "lower_mark_eV": -8.4, "upper_mark_eV": -1.3}}, "states_at_the_fermi_level_per_eV_per_atom": 0.43, "mean_states_per_eV_per_atom_in_ranges_from_the_fermi_level": {"−1.5 to 0 eV": 0.28, "−0.3 to 0 eV": 0.36, "0 to 0.3 eV": 0.46, "0 to 1.5 eV": 0.47}, "shares_at_the_fermi_level_percent": {"Ca 3d": 34, "Si 3p": 27, "Ga 4p": 11, "Ga 4s": 4, "the rest": 23}, "states_at_the_fermi_level_per_eV_per_atom_of_its_element": {"Ca 3d": 0.44, "Ga 4s": 0.11, "Ga 4p": 0.28, "Si 3p": 0.24}}, "ground_state": {"method": "r²SCAN", "program": "our DFT code", "energy_above_hull_meV_per_atom": 48, "magnetic_order": "none"}, "notes_on_the_results": {"notes": ["Within 1.5 eV of the Fermi level the density of states, per eV and atom and averaged over about 0.1 eV, is highest (0.55) at +1.05 eV. Within 1.5 eV of the Fermi level it is lowest (0.21) at −1.35 eV.", "The remaining notes are on the crystal's structure and ground state.", "Another structure of this formula, one from Alexandria in space group Imm2, lies 30 meV per atom below the crystal."]}, "run_times": {"this_property": ["Our DFT code, r²SCAN single point with density of states, 2 runs (12 atoms, 7×7×7 k-mesh, 12×12×12 k-mesh for the density of states): 23 to 49 s each on 16 vCPUs.", "Of these, the runs added for the analysis of the shells (methods run: r²SCAN) used 13 vCPU-minutes.", "Of these, the runs added for the analysis of the Fermi level (methods run: r²SCAN) used 6.1 vCPU-minutes.", "A calculation may also rest on runs that weren't added for it."]}}